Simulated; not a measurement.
{"formula": "BaPd5As2", "space_group": "Immm", "property": "orbital make-up of the electronic states", "method": {"name": "r²SCAN, with Löwdin's projections of the states", "program": "our DFT code", "known_error": "In our tests on 61 crystals, our DFT code and VASP agreed within 0.05 eV on a centre and 1 point on a share nine times in ten, but another choice of orbitals often changes a share by 10 to 60% of itself, and typically moves a centre by 0.1 eV, or by 0.3 for an early metal's d and 0.7 for a metal's p."}, "notes": ["Our DFT code projects the states on free atoms' orbitals, made orthogonal by Löwdin's method, and our own script averages over energy, so counts and shares are approximate.", "A shell's centre is the mean energy of the middle 80% of its filled states, over all its element's atoms, and its marks are the means around their 10% and 90% points. Its count includes its share of the bonds, so a formally empty shell has one too.", "Energies are from the Fermi level, and states are counted down to −12 eV, or −17 for Ba 5p, As 4s and As 4p. A shell may have gaps between its marks, so its centre is a mean and needn't be a level. Weight in a distant band can pull a mark far out, and the centre too.", "Densities of states are of both spins, and are converged to about 5%, except beside narrow peaks and in dips. Those at the Fermi level are averaged over about 0.1 eV, so beside a steep edge they take in its tail.", "The rest of the states lies in shells that aren't named, such as most elements' outer s, or in no orbital, as between the atoms. Most metals' empty p shells aren't projected on, so their neighbours' counts and shares take in part of that weight.", "The empty d shell of Ba is projected on for the shares, and not for the counts.", "The d shell of Ba is wide enough to take in part of the neighbours' states, so its weight at the Fermi level can be too high.", "These states are calculated without spin–orbit coupling, which would split Ba 5p."], "structure": {"cell": {"a": 4.216, "b": 7.186, "c": 9.997}, "sites": [["Ba", "2a", 0, 0, 0], ["Pd", "2d", 0.5, 0, 0.5], ["Pd", "8l", 0, 0.1895, 0.3424], ["As", "4j", 0.5, 0, 0.2603]], "relaxed_in": "r²SCAN", "starting_structure": "a calculated one from the Open Quantum Materials Database"}, "values": {"filled_shells": {"Ba 5p": {"electrons_per_atom": 6.0, "centre_eV": -13.46, "lower_mark_eV": -13.9, "upper_mark_eV": -12.1}, "Pd 4d": {"electrons_per_atom": 9.3, "centre_eV": -2.95, "lower_mark_eV": -4.9, "upper_mark_eV": -1.4}, "As 4s": {"electrons_per_atom": 1.6, "centre_eV": -11.84, "lower_mark_eV": -13.1, "upper_mark_eV": -5.7}, "As 4p": {"electrons_per_atom": 3.7, "centre_eV": -4.26, "lower_mark_eV": -6.1, "upper_mark_eV": -0.6}}, "states_at_the_fermi_level_per_eV_per_atom": 0.66, "mean_states_per_eV_per_atom_in_ranges_from_the_fermi_level": {"−1.5 to 0 eV": 0.53, "−0.3 to 0 eV": 0.62, "0 to 0.3 eV": 0.45, "0 to 1.5 eV": 0.41}, "shares_at_the_fermi_level_percent": {"Pd 4d": 51, "As 4p": 30, "Ba 5d": 8, "As 4s": 1, "the rest": 10}, "states_at_the_fermi_level_per_eV_per_atom_of_its_element": {"Ba 5d": 0.43, "Pd 4d": 0.55, "As 4s": 0.029, "As 4p": 0.79}}, "ground_state": {"method": "r²SCAN", "program": "our DFT code", "energy_above_hull_meV_per_atom": 27, "magnetic_order": "none"}, "notes_on_the_results": {"notes": ["Within 1.5 eV of the Fermi level the density of states, per eV and atom and averaged over about 0.1 eV, is highest (0.80) at the lower end of that range. Within 1.5 eV of the Fermi level it is lowest (0.31) at the upper end of that range."]}, "run_times": {"this_property": ["Our DFT code, r²SCAN single point with density of states, 2 runs (8 atoms, 10×10×10 k-mesh, 18×18×18 k-mesh for the density of states): 46 s each on 16 vCPUs (AMD EPYC).", "Of these, the runs added for the analysis of the shells (methods run: r²SCAN) used 12 vCPU-minutes.", "Of these, the runs added for the analysis of the Fermi level (methods run: r²SCAN) used 12 vCPU-minutes.", "A calculation may also rest on runs that weren't added for it."]}}